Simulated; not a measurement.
{"formula": "NiC2N2H4S4", "space_group": "P2_1/c", "property": "electric field gradients and quadrupole couplings", "method": {"name": "r²SCAN+rVV10", "program": "our DFT code", "known_error": "In our tests on 74 crystals, 83 quadrupole couplings of various elements lay typically 10% from the measured ones, and within 25% four times in five, though small ones can be far off."}, "notes": ["The gradients are for atoms at rest. Vzz is the tensor's principal value of largest size. A coupling is the size of eQVzz/h, for the isotope's tabulated quadrupole moment Q (Stone, IAEA, INDC(NDS)-0833, 2021). A site's number counts its element's sites in the structure's order.", "The gradient at Ni is less sure than the known error says. In our repeats of gradients over 0.3 × 10²¹ V/m² that passed our other checks, our DFT code's and VASP's sizes differed by over a quarter at 17 of 48 sites of Ni and 12 of 44 of Ir, against 4% of all others.", "Our tests had no ²H, and no ¹⁴N in a molecule. Where water or a CH₃, NH₃ or NH₄ group turns, a measured coupling is an average, and can be far smaller."], "caution": "The crystal's structure or ground state is in some doubt; see the notes after the results.", "values": {"sites": {"Ni": {"Vzz_1e21_V_per_m2": -17.7, "asymmetry": 0.09, "isotope": "61Ni", "quadrupole_coupling_size_MHz": 69.3, "highest_NQR_line_MHz": 34.7}, "C1": {"Vzz_1e21_V_per_m2": 2.99, "asymmetry": 0.06}, "C2": {"Vzz_1e21_V_per_m2": 2.97, "asymmetry": 0.05}, "N1": {"Vzz_1e21_V_per_m2": -6.13, "asymmetry": 0.27, "Vzz_axis": "at 86° to the line to its nearest atom, an H", "isotope": "14N", "quadrupole_coupling_size_MHz": 3.03, "highest_NQR_line_MHz": 2.48}, "N2": {"Vzz_1e21_V_per_m2": -5.76, "asymmetry": 0.31, "Vzz_axis": "at 87° to the line to its nearest atom, an H", "isotope": "14N", "quadrupole_coupling_size_MHz": 2.85, "highest_NQR_line_MHz": 2.36}, "H1": {"Vzz_1e21_V_per_m2": 3.33, "asymmetry": 0.16, "isotope": "2H", "quadrupole_coupling_size_MHz": 0.23, "highest_NQR_line_MHz": 0.182}, "H2": {"Vzz_1e21_V_per_m2": 3.51, "asymmetry": 0.14, "isotope": "2H", "quadrupole_coupling_size_MHz": 0.242, "highest_NQR_line_MHz": 0.19}, "H3": {"Vzz_1e21_V_per_m2": 3.27, "asymmetry": 0.16, "isotope": "2H", "quadrupole_coupling_size_MHz": 0.226, "highest_NQR_line_MHz": 0.179}, "H4": {"Vzz_1e21_V_per_m2": 3.22, "asymmetry": 0.17, "isotope": "2H", "quadrupole_coupling_size_MHz": 0.223, "highest_NQR_line_MHz": 0.177}, "S1": {"Vzz_1e21_V_per_m2": 16.9, "asymmetry": 0.35, "isotope": "33S", "quadrupole_coupling_size_MHz": 28.3, "highest_NQR_line_MHz": 14.5}, "S2": {"Vzz_1e21_V_per_m2": 16.4, "asymmetry": 0.34, "isotope": "33S", "quadrupole_coupling_size_MHz": 27.6, "highest_NQR_line_MHz": 14.0}, "S3": {"Vzz_1e21_V_per_m2": 17.0, "asymmetry": 0.33, "isotope": "33S", "quadrupole_coupling_size_MHz": 28.6, "highest_NQR_line_MHz": 14.6}, "S4": {"Vzz_1e21_V_per_m2": 17.0, "asymmetry": 0.37, "isotope": "33S", "quadrupole_coupling_size_MHz": 28.4, "highest_NQR_line_MHz": 14.5}}}, "structure": {"cell": {"a": 8.903, "b": 9.428, "c": 11.218, "beta": 128.76}, "sites": [["Ni", "4e", 0.2153, 0.1058, 0.1727], ["C", "4e", 0.0988, 0.7025, 0.372], ["C", "4e", 0.465, 0.5108, 0.2766], ["N", "4e", 0.2546, 0.7512, 0.895], ["N", "4e", 0.3129, 0.0428, 0.7541], ["H", "4e", 0.2149, 0.1021, 0.6599], ["H", "4e", 0.2655, 0.7447, 0.3103], ["H", "4e", 0.3, 0.0392, 0.8381], ["H", "4e", 0.3513, 0.6892, 0.9874], ["S", "4e", 0.0526, 0.723, 0.4985], ["S", "4e", 0.0844, 0.1116, 0.2857], ["S", "4e", 0.3583, 0.1092, 0.0688], ["S", "4e", 0.4839, 0.5062, 0.8469]], "relaxed_in": "r²SCAN+rVV10", "starting_structure": "a measured one from the Crystallography Open Database"}, "ground_state": {"method": "r²SCAN+rVV10", "program": "our DFT code", "energy_above_hull_meV_per_atom": 132, "magnetic_order": "none"}, "notes_on_the_results": {"notes": ["By Löwdin's projections, N1's p orbital along the axis of Vzz holds 1.58 electrons, and the two across it 1.29 each on average; N2's p orbital along the axis of Vzz holds 1.57 electrons, and the two across it 1.29 each on average. These counts move charge from anions to cations, so they compare only between sites with like neighbours, and to about 0.03 electron. In our tests such counts followed large changes of a gradient, but not always those of about 10%.", "The remaining notes are on the crystal's structure and ground state.", "In our tests on crystals of molecules, so narrow a gap in r²SCAN+rVV10 was typically 40 to 50% narrower than HSE06's."]}, "run_times": {"this_property": ["Our DFT code, r²SCAN+rVV10 single point with electric field gradients (52 atoms, 60 k-points): 34 s on 16 vCPUs (Intel Xeon).", "Our DFT code, r²SCAN+rVV10 single point (52 atoms, 60 k-points): 68 s on 16 vCPUs (Intel Xeon).", "Together these used 27 vCPU-minutes."]}}